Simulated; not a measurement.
{"formula": "Y5Si2Sb", "space_group": "I4/mcm", "property": "Mössbauer parameters", "of": {"nucleus": "121Sb"}, "method": {"name": "r²SCAN", "program": "dft", "known_error": "In our tests its isomer shifts missed 16 measured ones by 0.5 mm/s on average, and its quadrupole couplings missed 83 measured ones of various elements, three of them Sb's, by 10% in the median."}, "notes": ["The parameters are for atoms at rest. Velocities are for the γ ray of 37.13 keV. The coupling is eQVzz, for the ground level's tabulated quadrupole moment Q of −543 mb (Stone, IAEA, INDC(NDS)-0833, 2021).", "The hyperfine field rests on the calculated magnetic order, leaves out its orbital and dipolar parts, and isn't given as a value. At Sb in Pd₂MnSb it was 15% too large (Phys. Rev. C 13, OSTI 7362589).", "The isomer shift is against InSb, from the density at the nucleus by a straight line that is fitted to the measured shifts of 16 sites. In our tests that line put InSb itself at +0.47 mm/s, and not at zero. How well it ranks similar crystals hasn't been tested.", "Spin–orbit coupling is left out, which can move the gradients at and beside Sb. In our tests it moved some heavy elements' by next to nothing, and Bi's in Bi₂Se₃ by over half.", "The gradients are those of the magnetic state, whose order, uneven filling of the orbitals or slight distortion can give a site a gradient or an asymmetry that the structure's symmetry forbids.", "The remaining notes are on the crystal's structure and ground state.", "r²SCAN can give a metal moments that are too large, or that the real one lacks, and can choose the wrong order."], "values": {"sites": {"Sb": {"isomer_shift_mm_per_s": 1.76, "quadrupole_coupling_mm_per_s": -1.18, "Vzz_1e21_V_per_m2": 2.68, "asymmetry": 0, "Vzz_axis": "along c (towards a neighbouring Y)", "contact_hyperfine_field_T": null}}}, "structure": {"cell": {"a": 7.782, "c": 13.63}, "sites": [["Y", "4c", 0, 0, 0], ["Y", "16l", 0.159, 0.659, 0.1402], ["Si", "8h", 0.3562, 0.8562, 0], ["Sb", "4a", 0, 0, 0.25]], "relaxed_in": "r²SCAN", "starting_structure": "a calculated one from the Alexandria database"}, "ground_state": {"method": "r²SCAN", "program": "dft", "energy_above_hull_meV_per_atom": 34, "magnetic_order": "ferromagnetic"}, "notes_on_the_results": {"notes": ["At Sb the calculation gives a contact hyperfine field of −2.7 T, counted as positive along the crystal's net spin moment.", "By Löwdin's projections, Sb's valence shell holds 1.50 s and 3.92 p electrons, of which the p orbital along the axis of Vzz holds 1.29 electrons, and the two across it 1.31 each on average. These counts move charge from anions to cations, so they compare only between sites with like neighbours, and to about 0.03 electron. In our tests an imbalance of under 0.2 electron followed the gradient poorly. In a few test crystals an s electron was worth about −19 mm/s of shift, and a p electron +1."]}, "run_times": {"this_property": ["r²SCAN single point with electric field gradients, 2 runs (16 atoms, spin-polarised): 37 s (245 k-points) and 51 s (432 k-points) on 16 vCPUs (AMD EPYC).", "r²SCAN single point (16 atoms, 245 k-points, spin-polarised): 41 s on 16 vCPUs (AMD EPYC).", "Together these used 34 vCPU-minutes."]}}